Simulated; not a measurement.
{"formula": "KSrFeBr5", "space_group": "C2/c", "property": "relaxed structure and formation energy", "method": {"name": "r²SCAN+U+rVV10 (U = 2.5 eV on Fe)", "program": "dft", "known_error": "On oxides and halides with a U in our tests, it missed measured formation enthalpies by 0.03 eV per atom and volumes by 2% on average. Its competing phases and elements may have used any of our builds. Put on one zero, their energies agreed within 0.13 meV per atom in nine of ten, but about one magnetic run in fifty ended in another state."}, "notes": ["A learned potential took the relaxation's first steps, and DFT finished it. No distortion of lower symmetry was looked for, except any that an order of spins or orbitals brings, so the crystal may be unstable against one.", "The hull is built from a list of measured and predicted phases of these elements, in the same method. Most of those were relaxed by a learned potential and then loosely by DFT, which in a few left the potential's cell as it was.", "The energies of the metals with a U, and of O₂, F₂ and Cl₂, each have a shift that is fitted to measured formation enthalpies.", "A label such as Br1 counts that element's sites, in the structure's order.", "The formation energy is relative to bcc K, fcc Sr (ferromagnetic in r²SCAN+rVV10, unlike the real metal; the moments lower that metal by about 8 meV per Sr atom), Fe's fitted energy and solid Br₂.", "Our list of phases has no other structure of this formula, so none was compared.", "Its gap is called direct or indirect in the zone of the magnetic cell, which is twice as large as the crystal's primitive cell and folds its bands.", "In our tests on five chlorides and bromides, the gap in r²SCAN with a U was up to 1.5 eV too narrow.", "r²SCAN+U+rVV10 can choose the wrong magnetic order, or give one to a crystal that really has none."], "caution": "Some of these results are doubtful; see the notes after them.", "values": {"formation_energy_eV_per_atom": -1.656, "energy_above_hull_meV_per_atom": 81, "band_gap_eV": 2.95, "gap_is_direct": true, "least_direct_gap_eV": 2.95, "density_g_per_cm3": 3.39, "volume_Å3_per_atom": 35.6, "magnetic_order": "antiferromagnetic", "kind_of_order_is_decided_in_this_method": false, "net_moment_μB_per_formula_unit": 0.0, "dimensions_of_bonding": 3, "is_polar": false, "nearest_neighbours_Å": {"Fe–Br": 2.46, "Sr–Br": 2.92, "K–Br": 3.18}, "neighbours": {"K": "9 Br (5 at 3.18 to 3.34 and 4 at 4.13 to 4.14 Å) and 1 Fe at 4.10 Å", "Sr": "6 Br (2 at 2.92, 2 at 3.06 and 2 at 3.09 Å) [SrBr₆ octahedron, angles 82 to 98°]", "Fe": "4 Br (2 at 2.46 and 2 at 2.48 Å) [FeBr₄ tetrahedron, angles 102 to 116°]", "Br1": "2 Sr at 2.92 Å and 1 K at 3.18 Å", "Br2": "1 Fe at 2.46 Å, 1 Sr at 3.06 Å and 1 K at 3.28 Å", "Br3": "1 Fe at 2.48 Å, 1 Sr at 3.09 Å and 2 K at 3.34 and 4.13 Å"}, "lowest_mixture_of_other_formulas": [{"formula": "KSr2Br5", "space_group": "P2_1/c", "share_of_atoms": 0.5, "formation_energy_eV_per_atom": -2.334, "structure_is_from": "the Materials Project"}, {"formula": "KFeBr3", "space_group": "Pnma", "share_of_atoms": 0.312, "formation_energy_eV_per_atom": -1.32, "structure_is_from": "the Materials Project"}, {"formula": "FeBr2", "space_group": "P-3m1", "share_of_atoms": 0.188, "formation_energy_eV_per_atom": -0.838, "structure_is_from": "the Materials Project"}], "energy_above_that_mixture_meV_per_atom": 81}, "structure": {"cell": {"a": 9.388, "b": 12.663, "c": 10.358, "beta": 112.32}, "sites": [["K", "4e", 0, 0.3576, 0.25], ["Sr", "4a", 0, 0, 0], ["Fe", "4e", 0, 0.6812, 0.25], ["Br", "4e", 0, 0.1066, 0.25], ["Br", "8f", 0.1355, 0.2107, 0.6354], ["Br", "8f", 0.1653, 0.4324, 0.9447]], "relaxed_in": "r²SCAN+U+rVV10 (U = 2.5 eV on Fe)", "before_relaxation": {"source": "a calculated one from the Alexandria database", "space_group": "C2/c", "cell": {"a": 9.708, "b": 12.811, "c": 10.738, "beta": 113.26}, "sites": [["K", "4e", 0, 0.3515, 0.25], ["Sr", "4a", 0, 0, 0], ["Fe", "4e", 0, 0.6818, 0.25], ["Br", "4e", 0, 0.0997, 0.25], ["Br", "8f", 0.1287, 0.2108, 0.6402], ["Br", "8f", 0.1667, 0.4337, 0.9294]]}}, "notes_on_the_results": {"notes": ["The lowest orders that were compared lie within 1 meV per magnetic atom of each other, so in this method the crystal would order only below about 10 K, if at all, unless other pairs of spins couple more strongly.", "Through its 6 Br, Sr shares corners with 2 Sr (Sr–Br–Sr 125°) and 4 Fe. Through its 4 Br, Fe shares corners with 4 Sr. That count leaves out K.", "The magnetic order is undecided, since the lowest states are too close to rank with confidence.", "Occupations of the d shells' natural orbitals, out of 1 for each spin, with U = 2.5 eV on Fe: Fe, majority 1.00 × 5 and minority 0.99, 0.11, 0.09, 0.06, 0.05.", "The electrons with a U may settle in several states, and this is the lowest that a search found in this cell."]}, "run_times": {"relaxation_and_ground_state": ["The learned potential PET-OMat, first guess at the structure, which DFT may not use (16 atoms): 11 s on 4 vCPUs (AMD EPYC).", "r²SCAN+U+rVV10 single point, 13 runs (spin-polarised): from 8 s (16 atoms, 18 k-points) to 23 s (32 atoms, 6 k-points, light settings) on 16 vCPUs (Intel Xeon), summing to 3.4 min.", "r²SCAN+U+rVV10 single point, 5 runs (16 atoms, light settings): from 18 s (12 k-points) to 43 s (12 k-points, spin-polarised) on 4 vCPUs (Intel Xeon), summing to 2.7 min.", "r²SCAN+U+rVV10 search for the lowest filling of the orbitals (16 atoms, 9 k-points, spin-polarised, light settings): 3.7 min on 4 vCPUs (Intel Xeon).", "r²SCAN+U+rVV10 search for the lowest filling of the orbitals (32 atoms, 4 k-points, spin-polarised, light settings): 33 s on 16 vCPUs (Intel Xeon).", "r²SCAN+U+rVV10 relaxation, 4 runs (spin-polarised): from 33 s (16 atoms, 18 k-points, 7 steps) to 69 s (32 atoms, 48 k-points, 2 steps) on 16 vCPUs (Intel Xeon), summing to 3.0 min.", "r²SCAN+U+rVV10 single point with band energies, 2 runs (32 atoms, 48 k-points, spin-polarised): 1.7 min (bands at 21 k-points) and 6.2 min (bands at 34 k-points) on 16 vCPUs (Intel Xeon).", "Together these used 4.4 vCPU-hours."]}}